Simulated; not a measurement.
{"formula": "Cm4TiO4Se4", "space_group": "C2/m", "property": "band gap", "method": {"name": "HSE06, without phonons or spin–orbit coupling, but for the values that name the coupling", "program": "dft", "known_error": "We have no test on such magnets, and in our tests on four magnetic dioxides of actinides HSE06 missed the measured gap by 0.3 eV on average."}, "notes": ["Whether the gap is direct is judged in the zone of the magnetic cell, which is twice as large as the crystal's primitive cell and folds its bands.", "That is with the moments along c, and is only an estimate, since a magnet's band edges may be other states in the two methods.", "The remaining notes are on the crystal's structure and ground state.", "Nearly all the compounds of Cm from which the hull is built are copies of like elements' compounds, so a missing competing phase is likelier than usual.", "r²SCAN can choose the wrong magnetic order, or give one to a crystal that really has none."], "caution": "The crystal's structure or ground state is in some doubt; see the notes after the results.", "values": {"band_gap_eV": 1.24, "gap_type": "indirect", "least_direct_gap_eV": 1.32, "band_gap_with_spin_orbit_eV": 1.18}, "structure": {"cell": {"a": 16.139, "b": 3.803, "c": 9.78, "beta": 118.01}, "sites": [["Cm", "4i", 0.2241, 0, 0.3221], ["Cm", "4i", 0.4756, 0, 0.6681], ["Ti", "2a", 0, 0, 0], ["O", "4i", 0.0517, 0, 0.2188], ["O", "4i", 0.3171, 0, 0.5897], ["Se", "4i", 0.1159, 0, 0.6313], ["Se", "4i", 0.3818, 0, 0.9847]], "relaxed_in": "r²SCAN", "starting_structure": "a guess, made by putting other elements into another crystal's structure, with its cell estimated from like compounds, by learned potentials and a fit to DFT's volumes"}, "ground_state": {"method": "r²SCAN", "program": "dft", "energy_above_hull_meV_per_atom": 0, "band_gap_eV": 0.59, "band_gap_with_spin_orbit_eV": 0.52, "magnetic_order": "antiferromagnetic"}, "notes_on_the_results": {"notes": ["The gap with spin–orbit coupling is HSE06's, less the 0.06 eV that the coupling takes from the gap in r²SCAN on this structure.", "The coupling changes the ground state's gap by at most a third, and on average narrows its direct gaps by under a third of the least one, so the bands are taken not to be inverted by it.", "The remaining notes are on the crystal's structure and ground state.", "The ground state's band edges weren't searched for again with spin–orbit coupling, so its gap with that may be too wide."]}, "run_times": {"this_property": ["HSE06 single point with band energies (26 atoms, 18 k-points, bands at 8 k-points, spin-polarised): 12 min on 32 vCPUs (Intel Xeon)."]}}